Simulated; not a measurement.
{"formula": "CsLiCN2", "space_group": "P2/c", "property": "point defect", "of": {"defect": "interstitial Cs"}, "method": {"name": "r²SCAN supercell at one k-point, searched from several starting structures in PBEsol, corrected for its size, and set against HSE06's band edges", "program": "VASP 6.6.1, with our DFT code for the band edges and the permittivity, and pydefect 0.10.1 for the correction"}, "notes": ["Charges from +1 to −1 were calculated, in a supercell of 60 atoms whose images lie 10.2 Å apart. There, at one mean-value k-point, away from Γ, VASP relaxed seven defect structures with PBEsol, and then, with r²SCAN, the best at each charge that the defect held. A relaxation stops, often at its first step in the second functional, once it is predicted to gain under 4 meV more in the first or 8 meV in the second, and that gain is counted. One that runs out of steps may have up to 50 meV left. The size correction (after Kumagai and Oba) uses a static permittivity of 9 to 49 by axis.", "Only its likeliest places were calculated, so a lower one may have been missed. Only the nearest neighbours are listed, so longer bonds may be left out.", "The remaining notes are on the crystal's structure and ground state.", "The gap in r²SCAN is typically 20 to 30% too narrow, by our tests."], "caution": "Some of these results are doubtful; see the notes after them.", "structure": {"cell": {"a": 6.224, "b": 4.709, "c": 5.969, "beta": 112.86}, "sites": [["Cs", "2e", 0, 0.2414, 0.25], ["Li", "2f", 0.5, 0.9938, 0.25], ["C", "2b", 0.5, 0.5, 0], ["N", "4g", 0.377, 0.2849, 0.9515]], "relaxed_in": "r²SCAN", "starting_structure": "a calculated one from the Alexandria database"}, "values": {"stable_charges": null, "transition_levels": null, "formation_energy_with_fermi_level_at_valence_band_top_eV": null, "formation_energy_with_fermi_level_in_mid_gap_eV": null}, "ground_state": {"method": "r²SCAN", "program": "our DFT code", "energy_above_hull_meV_per_atom": 51, "magnetic_order": "none"}, "notes_on_the_results": {"notes": ["The band edges are HSE06's, by our DFT code, 4.0 eV apart. Aligned by the mean electrostatic potential, HSE06's valence-band top lies 0.50 eV below r²SCAN's, and its conduction-band bottom 0.13 eV above r²SCAN's, whose gap is 3.38 eV with the supercell's settings. Unless it is said below, a deep level stays put while those edges move, so its depth changes by that edge's shift.", "The defect's levels aren't settled, since at a charge of 0 and −1 the whole cell rearranged. Started from the same rearrangement, the perfect supercell gains nothing that matters in PBEsol, so the rearrangement is the defect's own, and reaches too far for this cell.", "The study goes on without counting those runs of the defect, so none of the numbers below is settled. That leaves no calculated state at a charge of 0, though one there may be stable. It may lie far lower, so any formation energy below may be far too high, and any charge beyond those that were calculated is a guess. As the Fermi level rises through the gap, the defect's charge goes from +1 to −1. (+1/−1) isn't settled: at a charge of 0, a state that holds its electron may be missing. Whatever that state's energy, the charges +1 and −1 cross 3.93 eV above the valence-band top and 0.09 eV below the conduction-band bottom, so the donor level is at least that deep. The charge of −1 may not be stable at all, since the state at a charge of 0 may lie lower.", "At a charge of +1, it has 2 Li at 2.73 to 3.45 Å, 3 N at 2.82 to 2.98 Å, 1 C at 3.16 Å and 3 Cs at 3.19 to 3.52 Å, and 2 Cs atoms have moved 1.1 to 1.4 Å away from it. At a charge of −1, it has 2 N at 2.73 to 2.80 Å, 2 Cs at 3.17 to 3.27 Å and 1 Li at 3.24 Å, and 2 Cs atoms have moved 0.8 to 0.9 Å away from it.", "Formation energy, not settled: 2.71 eV with the Fermi level in mid-gap (0.70 eV at the valence-band top and 4.54 eV at the conduction-band bottom), under the conditions of growth that favour the defect most, with a chemical potential, counted from the element at 0 K, of 0.00 eV for Cs, in equilibrium with elemental Cs. Under the conditions that favour it least, it costs 0.36 eV more. These energies put the crystal 51 meV per atom above its competing phases of other formulas, so it is taken as level with them, which narrows the chemical potentials' range or fixes them.", "At a charge of 0 and −1 at least one starting structure didn't settle, or rearranged the whole cell, and is left out. At a charge of −1 the defect has more electrons than its kind usually holds. The extra electrons may be trapped on the host's atoms beside it, and no run shows whether they would be lower if trapped far away. Not every starting structure settled in the search for a distortion that traps an electron at a charge of +1, so a lower state at a charge of 0 may have been missed.", "These further numbers aren't settled. States at a charge of 0 and −1 aren't counted, since the whole cell rearranged. If they are counted, then by r²SCAN's own states, at +1, 0 and −1, (+1/0) lies 0.90 eV below the conduction-band bottom, and (0/−1) lies 0.45 eV below the conduction-band bottom."], "on_the_method": {"known_error": "This sort of defect wasn't checked systematically, but donors' levels deeper than 0.1 eV were 0.4 eV from measured ones on average, and anion vacancies' 0.6 eV; formation energies were 0.5 eV off for Schottky and Frenkel pairs, nearly all in halides, and a like calculation of neutral oxygen vacancies was 0.8 eV off."}}, "run_times": {"this_property": ["Our DFT code, r²SCAN single point (10 atoms, 60 k-points): 9 s on 4 vCPUs (Intel Xeon).", "Our DFT code, HSE06 single point with band energies (10 atoms, 36 k-points, bands at 5 k-points): 46 s on 16 vCPUs (Intel Xeon).", "Our DFT code, r²SCAN single point with band energies (10 atoms, 126 k-points, bands at 4 k-points): 10 s on 4 vCPUs (Intel Xeon).", "Our DFT code, r²SCAN DFPT Γ-point phonons, permittivity and Born charges with their ground state (10 atoms, 60 k-points, further k-points of its own for the field's response): 19 s on 16 vCPUs (Intel Xeon).", "pydefect, finite-size charge corrections, 12 runs: 2 to 3 s each on 4 vCPUs (AMD EPYC), summing to 31 s.", "Its runs, timed or not, include those on the perfect crystal, and any on an element, but not those behind its hull of competing phases."]}}